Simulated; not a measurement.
{"formula": "EuTiO3", "space_group": "Pm-3m", "property": "the elastic constants, and the bulk, shear and Young's moduli, in a hybrid", "method": {"name": "small strains in a hybrid, starting from the crystal as relaxed in PBE0", "program": "dft", "run_in": "PBE0", "as_run": ["The DFT code strained the relaxed crystal in PBE0. Its stresses aren't corrected for its coarse k-mesh, since r²SCAN may not hold this insulator's state."], "in_general": "The crystal is strained slightly along each independent direction, in the hybrid that relaxed it and its own magnetic order. Each cell's atoms are relaxed on a coarse k-mesh, and r²SCAN's change of stress on a fine one corrects for that, except in a magnetic or correlated insulator, or where a strain nearly closes r²SCAN's gap. The moduli are Hill's means at 0 K. The DFT code relaxes the crystal and each strained cell's atoms, and gives the stresses. Our own scripts combine them and fit the constants."}, "notes": ["The DFT code strained the relaxed crystal in PBE0. Its stresses aren't corrected for its coarse k-mesh, since r²SCAN may not hold this insulator's state."], "structure": {"cell": {"a": 3.895}, "sites": [["Eu", "1a", 0, 0, 0], ["Ti", "1b", 0.5, 0.5, 0.5], ["O", "3c", 0, 0.5, 0.5]], "relaxed_in": "PBE0", "starting_structure": "a measured one from the Crystallography Open Database"}, "values": {"bulk_modulus_in_GPa": 197, "shear_modulus_in_GPa": 122, "Young's_modulus_in_GPa": 303}, "notes_on_the_results": {"notes": ["Elastic constants in GPa (atoms relaxed under strains of about 1%): C₁₁ = 361, C₁₂ = 115, C₄₄ = 121.", "A polycrystal, by Hill's mean: bulk modulus 197 GPa, shear modulus 122 GPa, Young's modulus 303 GPa, Poisson's ratio 0.24."]}, "run_times": {"this_calculation": ["PBE0 relaxation in a fixed cell for the elastic constants, 3 runs (10 atoms, 5×5×5 k-mesh, spin-polarised, 1 step): 29 to 33 s each on 16 vCPUs (AMD EPYC), summing to 92 s."]}}